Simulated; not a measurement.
{"formula": "NiCuSb2", "space_group": "P-3m1", "property": "phonon spectrum", "method": {"name": "harmonic phonons by finite displacements in r²SCAN", "program": "The DFT code for the forces and phonopy 4.13 for the interpolation, with our own scripts for the force constants and sums", "known_error": "In our tests on crystals that r²SCAN makes metals without moments, the entropy at 298 K was typically 2% from the measured one and at worst 13% too low (13 crystals), the highest optical frequency at Γ, without any longitudinal shift, typically 4% and at worst 14% (14), and the zone's boundary wasn't tested."}, "notes": ["The force constants are from frozen waves at 13 distinct wavevectors, on a superlattice that is at least 16 Å across.", "The electrons are smeared by 0.15 eV, which weakens any anomaly that comes from the Fermi surface.", "The sums over the modes are given whether or not the crystal survives to each temperature, and leave out anharmonicity, thermal expansion and the electrons' part.", "The k-points can move a metal's low modes far: in our tests a denser mesh raised one by half in one metal, and made a large imaginary one real in another.", "An instability that the Fermi surface causes between the calculated wavevectors could be missed, as could a weak one to a uniform strain.", "The Debye temperature is that of a Debye spectrum with the same mean frequency, and can lie far from the usual one, which rests on the sound waves.", "The dispersion's lines are in the reciprocal axes of the conventional cell, and run from Γ up to the wave that doubles the primitive cell. A point with * is interpolated, which is least sure for the lowest branches, and can make a real mode imaginary.", "The values leave out spin–orbit coupling."], "values": {"has_imaginary_modes": false, "highest_frequency_cm-1": 237, "optical_frequencies_at_gamma_cm-1": [111, 111, 113, 113, 141, 145, 202, 202, 226], "frequencies_at_zone_boundary_cm-1": {"A": [60, 60, 78, 78, 104, 131, 142, 142, 168, 193, 193, 199], "M": [67, 89, 103, 117, 117, 118, 128, 141, 156, 197, 198, 234], "L": [70, 71, 84, 86, 126, 134, 146, 150, 183, 192, 199, 199]}, "dispersion_cm-1": {"(ζ, 0, 0)": {"ζ = 0": [0, 0, 0, 111, 111, 113, 113, 141, 145, 202, 202, 226], "ζ = 1/8*": [26, 28, 52, 111, 112, 114, 118, 140, 144, 200, 200, 227], "ζ = 1/4": [46, 53, 95, 111, 114, 118, 128, 136, 144, 198, 199, 229], "ζ = 3/8*": [60, 75, 106, 117, 119, 120, 129, 134, 151, 197, 198, 233], "ζ = 1/2": [67, 89, 103, 117, 117, 118, 128, 141, 156, 197, 198, 234]}, "(ζ, ζ, 0)": {"ζ = 0": [0, 0, 0, 111, 111, 113, 113, 141, 145, 202, 202, 226], "ζ = 1/6*": [56, 60, 96, 109, 116, 124, 127, 139, 143, 197, 200, 230], "ζ = 1/4": [71, 88, 93, 115, 116, 118, 142, 144, 149, 196, 201, 235], "ζ = 1/3*": [81, 81, 107, 112, 112, 116, 149, 149, 151, 199, 199, 237], "ζ = 1/2": [67, 89, 103, 117, 117, 118, 128, 141, 156, 197, 198, 234]}, "(0, 0, ζ)": {"ζ = 0": [0, 0, 0, 111, 111, 113, 113, 141, 145, 202, 202, 226], "ζ = 1/8*": [19, 19, 36, 102, 102, 122, 122, 141, 148, 200, 200, 223], "ζ = 1/4": [36, 36, 68, 93, 93, 132, 132, 141, 154, 197, 197, 215], "ζ = 3/8*": [52, 52, 84, 84, 92, 136, 139, 139, 163, 195, 195, 205], "ζ = 1/2": [60, 60, 78, 78, 104, 131, 142, 142, 168, 193, 193, 199]}}, "density_of_states": {"bin_width_cm-1": 20, "percent_of_modes": [0, 1, 3, 9, 13, 12, 19, 13, 3, 16, 5, 4]}, "mean_frequency_cm-1": 135, "mean_frequency_by_element_cm-1": {"Ni": 175, "Cu": 128, "Sb": 119}, "debye_temperature_of_the_mean_frequency_K": 260, "widest_gap_cm-1": 9, "branch_groups": [{"branches": 9, "range_cm-1": [0, 183], "kinetic_energy_percent": {"Sb": 60, "Cu": 30}}, {"branches": 3, "range_cm-1": [192, 237], "kinetic_energy_percent": {"Ni": 70, "Sb": 20, "Cu": 10}}], "zero_point_energy_meV_per_atom": 25.2, "vibrational_free_energy_meV_per_atom": {"50 K": 25, "100 K": 20, "200 K": -3, "298 K": -37, "600 K": -185, "1000 K": -441}, "vibrational_entropy_J_per_K_mol_atoms": {"50 K": 4.4, "100 K": 14.0, "200 K": 28.5, "298 K": 37.9, "600 K": 55.0, "1000 K": 67.6}, "isochoric_heat_capacity_J_per_K_mol_atoms": {"50 K": 9.3, "100 K": 18.2, "200 K": 22.9, "298 K": 24.0, "600 K": 24.7, "1000 K": 24.9}, "isochoric_specific_heat_at_298_K_J_per_g_K": 0.262, "mean_on_site_force_constant_N_per_m": {"Ni": 114, "Cu": 69, "Sb": 113}, "rms_displacement_along_one_axis_at_298_K_Å": {"Ni": 0.085, "Cu": 0.103, "Sb": 0.082}, "rms_displacement_along_one_axis_at_0_K_Å": {"Ni": 0.044, "Cu": 0.048, "Sb": 0.037}, "rms_displacement_by_axis_at_298_K_Å": {"Ni": {"c": 0.081, "perpendicular to c": 0.087}, "Cu": {"c": 0.082, "perpendicular to c": 0.112}, "Sb": {"c": 0.086, "perpendicular to c": 0.081}}}, "structure": {"cell": {"a": 4.064, "c": 5.109}, "sites": [["Ni", "1a", 0, 0, 0], ["Cu", "1b", 0, 0, 0.5], ["Sb", "2d", "1/3", "2/3", 0.2255]], "relaxed_in": "r²SCAN", "starting_structure": "a measured one from the Crystallography Open Database"}, "ground_state": {"method": "r²SCAN", "program": "dft", "energy_above_hull_meV_per_atom": 14, "magnetic_order": "none"}, "notes_on_the_results": {"notes": ["The zone's boundary is listed only where a wave doubles the cell. The softest mode there has 73% of its kinetic energy on Sb and 27% on Ni, and moves the atoms mostly perpendicular to c. Ni moves furthest."]}, "run_times": {"this_property": ["r²SCAN single point (4 atoms, 2,304 k-points): 12 s on 4 vCPUs (AMD EPYC).", "r²SCAN single point, 53 runs: from 19 s (4 atoms, 2,304 k-points) to 2.5 min (16 atoms, 576 k-points) on 16 vCPUs (AMD EPYC), summing to 74 min.", "phonopy, phonon spectrum and thermal properties from given force constants (4 atoms): 2 s on 4 vCPUs (AMD EPYC).", "phonopy, phonon density of states from given force constants (4 atoms): 2 s on 4 vCPUs (AMD EPYC).", "phonopy, phonon dispersion from given force constants (4 atoms): 2 s on 4 vCPUs (AMD EPYC).", "Together these used 20 vCPU-hours."]}}